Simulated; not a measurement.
{"film": "amorphous Ga₂O₃", "defect": "one added H", "method": "Plane-wave PAW DFT in VASP 6.6.1, with the potentials In_d, Ga_d_GW, Zn, O and H, at 450 eV, in a periodic amorphous cell of about 72 metal atoms, made self-consistent at the one k-point (¼, ¼, ¼). Each run begins with a rough one in PBEsol, which in a charged cell gives a BRMIX warning, as it starts from neutral atoms. Every run is a single point at a structure that r²SCAN relaxed in our DFT code, in a cell that a learned potential had quenched. A defect's structure is a minimum from a search about one site. It needn't be the lowest there, nor its charge the stable one. The cell has one defect for about 100 O, and a uniform background cancels any charge. Its O are matched to the perfect film's by the least movement, which also names any vacant site, and a distance from the defect is from the nearest of that site and its H. r²SCAN and LAK are meta-GGAs, and HSE06 is a screened hybrid. A shift is a core electron's binding energy, as XPS sees it, less its element's mean in the perfect cell. An initial-state shift has no hole, and is that of the depth of r²SCAN's 1s level, for the metals too. A shift with the hole comes from the cost in total energy of taking an electron from one atom's O 1s, In 3d, Ga 2p or Zn 2p shell and out of the cell, while the valence electrons relax, without spin, and the atoms and the other core electrons are held. That cost less the 1s level's depth is set against its mean over eight O, or two atoms of that metal, drawn at random from the perfect cell, and the difference is added to the initial-state shift. A defect's cell is aligned with the perfect one on the levels of the half of the atoms that lie furthest from the defect. The atoms described are any hydroxyl's O, the nearest metal to any H on metal and, where electrons are trapped, the nearby metal or pair of metals whose spheres gain most s electrons in r²SCAN. Beside an H, those must also match the metals that hold the electrons in our DFT code. If that leaves no O or no metal, the most changed one is added, which is that within 4 Å whose 1s level the defect moves most, up or down. In, Ga and Zn count as bonded to O within 2.65, 2.35 and 2.5 Å, and to H within 2.45, 2.2 and 2.25, and H to O within 1.3.", "film's_making": "The film is modelled by 8 cubic, periodic and stoichiometric cells of 180 atoms, with no surface and no hydrogen of their own. A learned potential cooled each from a melt, at 10 K/ps from 1,900 to 700 K, at no pressure. r²SCAN relaxed the cells to zero pressure, though a cube keeps a shear stress of about 1 GPa, and aged them: it put a vacancy (neutral, and +2) or a proton at each O, or a hydride beside each metal atom, relaxed, undid that and relaxed again, and kept any form that was over 0.04 eV lower with no O–O or metal–metal bond. A wider search can still find lower ones. A sputtered or ALD film isn't made so, and its structure may differ.", "known_errors": "An initial-state shift can have the wrong sign beside a defect: in our first 450 or so defects, r²SCAN's hole added 0.4 to 1.0 eV at a hydroxyl, and took 0.3 to 1.0 eV from a metal with trapped electrons, 0.2 ± 0.1 from a hydride's metal and 0.1 ± 0.2 from an O beside a vacancy. Beside a charged defect that was alone, with no free carriers, the shifts would be roughly 0.2 eV higher for each positive charge and lower for each negative one, which can be 100% of them, and that isn't added. The few drawn atoms leave the zero of the shifts with a hole unsure by about 0.04 eV, or 8% of a shift of 0.5 eV. In five defects' cells, a cutoff of 600 eV or four k-points moved r²SCAN's shifts by at most 0.01 eV, or 2% of their mean size. Between gases, such shifts were within about 5% of those of PySCF with all electrons, though each metal had only two or three gases. No larger cell was tried, and no second code has repeated a film.", "lab_check": "Against hydroxyls' measured O 1s shifts in eight crystalline hydroxides and oxyhydroxides, r²SCAN's were 14% (0.16 eV) off on average, mostly too small, which passes our bar of 25%. LAK's and HSE06's were 12% off. In amorphous InGaZnO₄, ZnGa₂O₄ and ZnAl₂O₄, seven separations of O 1s from a metal's line, less the same in that metal's own oxide, were 92% (0.23 eV) off in r²SCAN, which misses that bar, though the sources themselves scatter by 0.1 to 0.3 eV. The shifts of metal–metal bonds in GaSe and InSe had the right sign and were 33% too small, but are too few for a test. No shift at a vacancy or a hydride was checked.", "series": "XPS shifts: added H atoms in amorphous Ga₂O₃", "cell": {"name": "cell 8, site 121", "atoms_with_no_defect": "Ga72 O108", "side_Å": 12.96, "film's_density_g/cm³": 5.26}, "charge": "−1", "hydrogen_is": "a hydroxyl", "atoms_within_4_Å_of_the_defect_or_described_below,_by_their_numbers_in_this_cell,_xyz_in_Å": "H 180: 0.00 0.00 0.00; O 154: -0.36 0.91 -0.11; O 87: 0.11 -1.82 0.35; Ga 45: -1.95 0.88 -1.26; O 89: 1.43 -0.13 -2.04; Ga 66: 0.79 2.39 0.04; O 148: -1.25 -0.23 2.26; Ga 17: 0.20 -1.52 2.22; O 121: -0.94 0.06 -2.72; Ga 34: 0.28 -1.62 -2.37; O 115: 2.76 -0.99 0.20; Ga 54: -2.74 -0.61 1.24; O 111: 1.57 -0.27 2.68; O 86: -3.13 -0.28 -0.49; Ga 47: 0.51 1.33 -2.93; Ga 60: 1.92 -2.76 0.11; O 80: -1.21 -2.60 -1.85; O 117: 0.86 2.79 -1.78; Ga 41: -1.29 -3.17 -0.05; Ga 65: 3.21 0.00 -1.33; O 118: 2.62 2.35 0.25; O 113: -0.13 3.45 1.18; O 159: -2.42 2.69 -0.72; O 142: -2.34 -2.58 1.32; O 76: 1.48 -3.05 -1.74; Ga 62: 3.29 -0.57 1.93; Ga 3: 3.98 -4.20 -0.19", "about_this_form": ["A wider search in r²SCAN has since found a lower form at this site and charge.", "Its H is bonded as at charge +1, and metals nearby trap the two further electrons. Except in Ga-rich films with no In, such forms nearly always lie over their site's form at +1 in HSE06, even with the Fermi level at the conduction edge."], "atoms": [{"line": "O 1s of atom 154", "is": "a hydroxyl's O", "neighbours_(and_how_many_O_each_metal_has)": "Ga at 1.87 Å (4 O), Ga at 1.96 Å (5 O); H at 0.986 Å", "from_the_defect_Å": 0.99, "in_the_perfect_film": "Ga at 1.81 Å (4 O), Ga at 1.82 Å (5 O), Ga at 2.09 Å (6 O)", "moved_from_there_Å": 0.75, "initial-state_shift_in_r²SCAN_eV": 0.91, "of_which_the_change_from_the_perfect_film_eV": 1.45, "shift_with_the_hole_eV": {"r²SCAN": 1.47, "LAK": 1.6, "HSE06": 1.5}}, {"line": "Ga 2p of atom 3", "is": "a metal with a share of the trapped electrons", "neighbours": "O at 1.87, 1.96 and 2.02 Å; nearest metal Ga at 2.53 Å", "from_the_defect_Å": 5.79, "in_the_perfect_film": "O at 1.83, 1.88, 1.91, 2.03 and 2.17 Å; nearest metal Ga at 2.93 Å", "moved_from_there_Å": 1.48, "s_electrons_gained_in_r²SCAN": 0.18, "initial-state_shift_in_r²SCAN_eV": -0.12, "of_which_the_change_from_the_perfect_film_eV": -0.27, "shift_with_the_hole_eV": {"r²SCAN": -0.62, "LAK": -0.65, "HSE06": -0.66}}], "other_atoms_within_4_Å": {"columns": "the atom (and its neighbours), its distance from the defect in Å, its initial-state shift in r²SCAN, and the change in that from the perfect film, in eV", "rows": ["O 87 (Ga3) 1.86 -0.38 -0.20", "Ga 45 (5 O) 2.48 0.04 0.39", "O 89 (Ga3) 2.49 -0.28 0.19", "Ga 66 (4 O) 2.51 0.56 0.38", "O 148 (Ga3) 2.60 -0.37 -0.32", "Ga 17 (5 O, was 4 O) 2.70 -0.26 -0.09", "O 121 (Ga4) 2.88 0.14 0.73", "Ga 34 (5 O) 2.88 0.13 0.09", "O 115 (Ga3) 2.94 -0.01 -0.27", "Ga 54 (5 O) 3.07 -0.29 -0.07", "O 111 (Ga3) 3.12 0.36 -0.10", "O 86 (Ga2, was Ga3) 3.18 -0.35 -0.04", "Ga 47 (5 O, was 6 O) 3.26 0.20 0.38", "Ga 60 (4 O) 3.36 -0.13 -0.04", "O 80 (Ga3) 3.41 -0.30 -0.03", "O 117 (Ga3, was Ga4) 3.41 0.46 0.35", "Ga 41 (5 O) 3.42 -0.30 0.01", "Ga 65 (5 O) 3.47 0.24 0.06", "O 118 (Ga3) 3.53 0.70 0.28", "O 113 (Ga3) 3.65 0.41 0.05", "O 159 (Ga3) 3.69 0.46 0.17", "O 142 (Ga3) 3.73 -0.15 -0.01", "O 76 (Ga3) 3.81 -0.05 -0.30", "Ga 62 (4 O) 3.86 0.04 -0.08"]}, "initial-state_shifts_in_r²SCAN_of_the_cell's_107_O_other_than_a_hydroxyl's": {"mean_change_from_the_perfect_film_of_the_14_within_4_Å_eV": 0.04, "greatest_eV": {"here": 0.77, "at_the_same_sites_in_the_perfect_film": 0.71}, "number_over_+0.8_eV": {"here": 0, "at_the_same_sites_in_the_perfect_film": 0}}, "rough_addition_to_the_shifts_beside_the_defect_if_it_were_alone,_with_no_background_or_free_carriers,_as_a_point_charge_in_the_film's_calculated_static_permittivity_eV": -0.24, "mean_seconds_for_one_hole_on_16_vCPUs,_with_the_last_two_starting_from_r²SCAN's_orbitals": {"the start in PBEsol": 272, "r²SCAN": 343, "LAK": 342, "HSE06": 2498}, "run_times": ["r²SCAN ground state, with core levels and field gradients, in VASP, 2 runs (180 to 181 atoms): 668 to 736 s each on 16 vCPUs (AMD EPYC).", "single points with a core hole in r²SCAN, then LAK, then HSE06, in VASP, 2 runs (181 atoms): 3,358 to 3,554 s each on 16 vCPUs (AMD EPYC, Intel Xeon).", "LAK ground state, with core levels and field gradients, in VASP (181 atoms): 926 s on 16 vCPUs (AMD EPYC).", "HSE06 ground state, with core levels and field gradients, in VASP (181 atoms): 3,753 s on 16 vCPUs (AMD EPYC)."]}